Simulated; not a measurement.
{"formula": "C15H13FO2", "space_group": "P-1", "property": "spin–orbit splittings at the band edges", "method": {"name": "r²SCAN with spin–orbit coupling", "program": "dft", "known_error": "In our tests on 11 semiconductors with no atom heavier than tellurium, r²SCAN's split-off energies were typically 5% under the measured ones (in Carrier and Wei, arXiv:cond-mat/0403409), while its gaps are usually too narrow, and its spin splittings have had only one test against measurement (Sakano et al., arXiv:1205.3005)."}, "notes": ["The bands, and so the gap, were made self-consistent with spin–orbit coupling, with no atom moved.", "The crystal has an inversion, which with time reversal keeps every level twofold, so no band's spins are split.", "Coordinates of k are in the reciprocal axes of the conventional cell.", "The remaining notes are on the crystal's structure and ground state.", "In a crystal of molecules, the gap in r²SCAN+rVV10 was typically 35 to 45% narrower than by G₀W₀ in our tests."], "structure": {"cell": {"a": 5.566, "b": 9.446, "c": 10.866, "alpha": 91.41, "beta": 105.07, "gamma": 93.07}, "sites": [["C", "2i", 0.0166, 0.3196, 0.3157], ["C", "2i", 0.059, 0.4526, 0.2707], ["C", "2i", 0.0796, 0.4349, 0.7093], ["C", "2i", 0.164, 0.7006, 0.6168], ["C", "2i", 0.2022, 0.9749, 0.6434], ["C", "2i", 0.2249, 0.8393, 0.5682], ["C", "2i", 0.2289, 0.1132, 0.9266], ["C", "2i", 0.2604, 0.4546, 0.6426], ["C", "2i", 0.2486, 0.2269, 0.013], ["C", "2i", 0.3006, 0.5864, 0.5958], ["C", "2i", 0.3764, 0.6845, 0.0373], ["C", "2i", 0.3917, 0.9707, 0.774], ["C", "2i", 0.4075, 0.0999, 0.8587], ["C", "2i", 0.3979, 0.7968, 0.1253], ["C", "2i", 0.4489, 0.327, 0.033], ["H", "2i", 0.0468, 0.331, 0.7441], ["H", "2i", 0.0157, 0.9757, 0.6591], ["H", "2i", 0.1292, 0.2333, 0.3017], ["H", "2i", 0.0764, 0.0328, 0.9135], ["H", "2i", 0.1116, 0.2348, 0.0674], ["H", "2i", 0.2036, 0.4692, 0.2213], ["H", "2i", 0.2206, 0.6062, 0.022], ["H", "2i", 0.2614, 0.8067, 0.1796], ["H", "2i", 0.3662, 0.3658, 0.627], ["H", "2i", 0.3502, 0.8763, 0.8228], ["H", "2i", 0.3971, 0.0931, 0.5561], ["H", "2i", 0.4399, 0.6044, 0.5435], ["H", "2i", 0.4726, 0.4127, 0.104], ["O", "2i", 0.2398, 0.0971, 0.5797], ["O", "2i", 0.3165, 0.8466, 0.4778], ["F", "2i", 0.3742, 0.0463, 0.2503]], "relaxed_in": "r²SCAN+rVV10", "starting_structure": "a measured one from the Crystallography Open Database"}, "values": {"r²SCAN_gap_without_the_coupling_eV": 3.31, "r²SCAN_gap_with_the_coupling_eV": 3.31, "valence_top_at": "near k = (0.21, −0.08, 0.25)", "conduction_bottom_at": "near k = (−0.5, 0.42, 0.33)", "valence_spin_splitting_meV": 0, "valence_spin_splitting_coefficient_α_eV_Å": 0, "conduction_spin_splitting_meV": 0, "conduction_spin_splitting_coefficient_α_eV_Å": 0}, "ground_state": {"method": "r²SCAN+rVV10", "program": "dft", "energy_above_hull_meV_per_atom": 204, "magnetic_order": "none"}, "notes_on_the_results": {"notes": ["Without the coupling, neither edge is a threefold level that lies clear of the other bands, so no split-off energy is given.", "The remaining notes are on the crystal's structure and ground state.", "Its volume ends 8% smaller than in the measured structure from which it began. The calculation leaves out thermal and zero-point expansion."]}, "run_times": {"this_property": ["r²SCAN single point, 2 runs (62 atoms): 8 s (20 k-points) and 13 s (72 k-points) on 16 vCPUs.", "r²SCAN single point with band energies, 2 runs (62 atoms, 20 k-points): 55 s (bands at 104 k-points) and 73 s (bands at 60 k-points) on 16 vCPUs.", "r²SCAN+SOC single point with band energies (62 atoms, 20 k-points, with a search for the band edges over many further k-points): 23 s on 16 vCPUs (Intel Xeon).", "Together these used 46 vCPU-minutes."]}}